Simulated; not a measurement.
{"formula": "La3Sn7", "space_group": "Cmmm", "property": "Bader charges", "method": {"name": "r²SCAN, with Bader's analysis of the density", "program": "our DFT code", "known_error": "In our tests on over 100 crystals, our DFT code's and VASP's mean charges of an element differed by 0.01 e in the median, and by about 0.3 e at most, in perchlorates, where our DFT code's match a calculation with all the electrons."}, "notes": ["Sites are numbered by element in the order of the structure's list, and are given only where an element's atoms differ by 0.05 e or more.", "A Bader charge is not an oxidation state: in a salt it's usually smaller, and in an alloy it also counts how the atoms share the space.", "Our own script averages the atoms' charges, and gives any maximum of the density on a bond between two like atoms of a non-metal or metalloid to those atoms.", "Electrons between the atoms, as in an electride, count as an atom's unless the density has a maximum there.", "The values leave out spin–orbit coupling."], "values": {"mean_charges_e": {"La": 1.35, "Sn": -0.58}, "charges_of_unlike_sites_e": {"La1": 1.31, "La2": 1.37, "Sn1": -0.41, "Sn2": -0.51, "Sn3": -0.48, "Sn4": -0.83}, "mean_basin_volumes_Å3": {"La": 23.7, "Sn": 31.1}}, "structure": {"cell": {"a": 4.581, "b": 26.848, "c": 4.693}, "sites": [["La", "2a", 0, 0, 0], ["La", "4i", 0, 0.1831, 0], ["Sn", "2c", 0.5, 0, 0.5], ["Sn", "4i", 0, 0.4072, 0], ["Sn", "4j", 0, 0.0939, 0.5], ["Sn", "4j", 0, 0.2858, 0.5]], "relaxed_in": "r²SCAN", "starting_structure": "a measured one from the Crystallography Open Database"}, "ground_state": {"method": "r²SCAN", "program": "our DFT code", "energy_above_hull_meV_per_atom": 1, "magnetic_order": "none"}, "run_times": {"this_property": ["Our DFT code, r²SCAN single point with Bader charges (10 atoms, 432 k-points): 16 s on 16 vCPUs (Intel Xeon)."]}}